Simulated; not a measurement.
{"formula": "C17H16ClCuN3O2", "space_group": "P2_1", "property": "band gap", "method": {"name": "HSE06, without phonons or spin–orbit coupling", "program": "dft", "known_error": "In our tests on nine magnetic oxides of copper, HSE06's gap was always wider than the measured one, by 1.4 eV on average."}, "notes": ["Excitations within a partly filled d shell can absorb light far below this gap.", "Coordinates of k are in the reciprocal axes of the conventional cell.", "The remaining notes are on the crystal's structure and ground state.", "r²SCAN binds monovalent Cu in oxides too weakly against divalent Cu and the metal, by about 0.1 eV for each Cu atom in our test against measurement. So it makes Cu₂O unstable against CuO and Cu, though the real one is stable. r²SCAN binds monovalent Cu in halides too weakly against divalent Cu and the metal, by 0.3 to 0.5 eV for each Cu atom in our tests against measurement. So it makes the real CuCl, CuBr and CuI unstable, and halides with less Cu too stable.", "r²SCAN+rVV10 can choose the wrong magnetic order, or give one to a crystal that really has none."], "caution": "The crystal's structure or ground state is in some doubt; see the notes after the results.", "values": {"band_gap_eV": 2.94, "gap_type": "direct", "valence_top_at": "zone-boundary point k = (0.5, 0, 0)", "conduction_bottom_at": "zone-boundary point k = (0.5, 0, 0)", "least_direct_gap_eV": 2.94, "sizes_of_the_largest_moments_within_atomic_spheres_μB": {"Cu": 0.7}}, "structure": {"cell": {"a": 8.939, "b": 7.414, "c": 12.096, "beta": 90.13}, "sites": [["N", "2a", 0.127, 0, 0.1959], ["N", "2a", 0.2138, 0.9443, 0.4025], ["N", "2a", 0.2794, 0.3732, 0.4392], ["H", "2a", 0.054, 0.5281, 0.9072], ["H", "2a", 0.0523, 0.4701, 0.2828], ["H", "2a", 0.0979, 0.1775, 0.9412], ["H", "2a", 0.1244, 0.5989, 0.1017], ["H", "2a", 0.1874, 0.0695, 0.4315], ["H", "2a", 0.1859, 0.3442, 0.4841], ["H", "2a", 0.2619, 0.0397, 0.6135], ["H", "2a", 0.272, 0.824, 0.6696], ["H", "2a", 0.3009, 0.7066, 0.4685], ["H", "2a", 0.366, 0.2308, 0.9735], ["H", "2a", 0.3813, 0.8236, 0.308], ["H", "2a", 0.3874, 0.6404, 0.0505], ["H", "2a", 0.426, 0.046, 0.3502], ["H", "2a", 0.408, 0.0601, 0.8176], ["H", "2a", 0.4395, 0.2985, 0.5603], ["H", "2a", 0.4819, 0.1276, 0.1526], ["Cu", "2a", 0.0211, 0.8891, 0.3207], ["C", "2a", 0.0651, 0.0531, 0.1003], ["C", "2a", 0.0816, 0.7421, 0.5275], ["C", "2a", 0.1485, 0.1343, 0.0181], ["C", "2a", 0.169, 0.4905, 0.2618], ["C", "2a", 0.2106, 0.5614, 0.1603], ["C", "2a", 0.2348, 0.8217, 0.4973], ["C", "2a", 0.2739, 0.026, 0.2135], ["C", "2a", 0.2841, 0.4441, 0.3346], ["C", "2a", 0.3003, 0.1628, 0.0361], ["C", "2a", 0.309, 0.9049, 0.599], ["C", "2a", 0.3351, 0.9586, 0.3214], ["C", "2a", 0.3643, 0.1069, 0.1347], ["C", "2a", 0.3614, 0.5852, 0.1313], ["C", "2a", 0.4232, 0.354, 0.4787], ["C", "2a", 0.4372, 0.4692, 0.3075], ["C", "2a", 0.4755, 0.5396, 0.2038], ["C", "2a", 0.4758, 0.9104, 0.5995], ["O", "2a", 0.0215, 0.2481, 0.5476], ["O", "2a", 0.0619, 0.6733, 0.6189], ["Cl", "2a", 0.2013, 0.3292, 0.7566]], "relaxed_in": "r²SCAN+rVV10", "starting_structure": "a measured one from the Crystallography Open Database"}, "ground_state": {"method": "r²SCAN+rVV10", "program": "dft", "energy_above_hull_meV_per_atom": 193, "band_gap_eV": 1.53, "magnetic_order": "ferromagnetic", "kind_of_order_is_decided_in_this_method": false}, "notes_on_the_results": {"notes": ["Both edges belong to the minority spin.", "The remaining notes are on the crystal's structure and ground state.", "The magnetic order is undecided, since the lowest states are too close to rank with confidence."]}, "run_times": {"this_property": ["HSE06 single point with band energies (80 atoms, 12 k-points, bands at 7 k-points, spin-polarised): 2.5 min on 32 vCPUs (AMD EPYC)."]}}